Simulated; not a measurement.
{"formula": "Ag2HfF6", "space_group": "P-62m", "property": "vacancy", "of": {"defect": "F vacancy", "site": ["F", "3g", 0.664, 0, 0.5], "charge": 0}, "method": {"name": "r²SCAN supercell, relaxed in a fixed cell", "program": "dft", "known_error": "In 25 pure metals the vacancy's energy was 0.3 eV from the measured one on average and up to 1.1 eV off, and five vacancies other than O's in compounds with a gap were 0.2 to 1.1 eV too low; no alloy or metallic compound was checked, and of magnetic compounds only two oxides, whose O vacancies were 0.3 and 0.9 eV too high."}, "notes": ["It is in a supercell of 81 atoms that repeats every 10.2 Å.", "In the compound the chemical potential of F is at most its element's, and wherever it is lower, the vacancy costs less by as much.", "Only the neutral defect was calculated, though in a crystal with a gap a charged one may cost less.", "An element's sites are numbered in the order in which the structure lists them.", "The values leave out spin–orbit coupling.", "The remaining notes are on the crystal's structure and ground state.", "r²SCAN puts Cu's and Ag's filled d levels too high, so such a compound's gap is typically 1 to 2 eV too narrow, and can close.", "With spin–orbit coupling a gap in r²SCAN is usually too narrow, so it needn't be nearer the real one than the gap without."], "caution": "The crystal's structure or ground state is in some doubt; see the notes after the results.", "structure": {"cell": {"a": 6.143, "c": 3.411}, "sites": [["Ag", "2c", "1/3", "2/3", 0], ["Hf", "1b", 0, 0, 0.5], ["F", "3f", 0.2279, 0, 0], ["F", "3g", 0.664, 0, 0.5]], "relaxed_in": "r²SCAN", "starting_structure": "a calculated one, made by putting other elements into a structure from the Materials Project or the Crystallography Open Database and relaxing it with the learned potential PET-OMat"}, "values": {"formation_energy_with_its_atom_put_in_its_element_eV": 4.94, "the_same_with_no_atom_moved_eV": 5.68, "element_as": "F₂ molecules", "change_of_net_moment_muB": 0.9}, "ground_state": {"method": "r²SCAN", "program": "dft", "energy_above_hull_meV_per_atom": 15, "magnetic_order": "none"}, "notes_on_the_results": {"notes": ["Of the sites that DFT relaxed, the cheapest is F2.", "Relaxing moves the nearest atom, Hf, by 0.46 Å outwards. The distances that shorten by 0.4 Å or more, to under 3.6 Å, are 2 Ag–Ag from 3.41 to 2.84 Å, 2 F–F from 3.41 to 2.85 Å and 4 F–F from 3.53 to 3.08 Å.", "The crystal's gap in r²SCAN is 3.02 eV, and the vacancy leaves 1.0 electrons in it, about 2.6 eV above the valence band (from 2.4 to 3.1 eV in this cell).", "One Ag lies 7.4 Å away, about as far as the supercell reaches, yet its bond to one F, which is 4.9 Å from the defect, goes from 2.66 to 2.78 Å. So the distortion may be that of the defect and its copies together, and a lone one's may differ. A learned potential (PET-OMat) gave DFT its first guesses, and found no other low minimum by pushing the atoms around this vacancy. From the undistorted crystal, DFT reached the same energy. Also relaxed: F1, 0.11 eV higher (its largest move is F's 0.40 Å and its highest filled level lies about 3.2 eV above the valence band).", "The remaining notes are on the crystal's structure and ground state.", "The crystal lies 15 meV per atom above another structure of this formula, one built by analogy with a form of K₂HfF₆, in space group C2/c."]}, "run_times": {"this_property": ["The learned potential PET-OMat, relaxations of a supercell with a vacancy (80 atoms, 2 defect positions): 2.3 min on 16 vCPUs (AMD EPYC).", "r²SCAN relaxation in a fixed cell, 9 runs (2×2×2 k-mesh): from 27 s (81 atoms, 6 steps) to 96 s (80 atoms, 10 steps) on 16 vCPUs, summing to 7.3 min.", "r²SCAN single point, 14 runs (80 atoms): from 30 s (2×2×2 k-mesh, spin-polarised) to 77 s (3×3×3 k-mesh, spin-polarised) on 16 vCPUs, summing to 10 min.", "r²SCAN single point, 2 runs (9 atoms): 7 s (72 k-points) and 9 s (243 k-points) on 4 vCPUs.", "Together these used 5.3 vCPU-hours.", "Its runs, timed or not, include those on the perfect crystal, but not any shared ones behind its element's energy."]}}